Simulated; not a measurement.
{"material": "amorphous SiO₂/largely crystalline HfO₂ with an oxide layer of Nd", "family": "dipole layers between amorphous silica and largely crystalline hafnia", "design": {"dopant": "Nd", "codopant": null, "share": 50}, "added_cations_1e14_per_cm2": {"Nd": 7.26}, "method": "Learned potentials made this structure. NEP89 quenched the two films, and PET-MAD relaxed them, and then, with every mass set to 25 u, melted the middle of the stack at 5000 K, held it at 3200 K for 4.5 ps, cooled it to 1400 K in 9 ps and then to 100 K, and relaxed it. r²SCAN in our DFT code at 500 eV (PAW, Γ point, dipole correction) then relaxed it for up to 12 steps, towards 0.12 eV/Å. Atoms tagged 0 stayed where the potentials put them, and those tagged 2 moved as one body. The undoped stacks' and crystalline oxides' values were calculated beforehand in our DFT code, with the same PAW files. A threshold shift is the vacuum step of a blank, which is the same stack with a layer of HfO₂, less this stack's. The learned potential is poor for open 4f shells, so it melted La in place of Nd, and only the DFT relaxation tells the two apart. There Nd is trivalent, with its 4f electrons held in the core, so their levels are left out of the gap.", "check_against_measurements": "This method missed its check: for six elements, differences between mean shifts were 0.32 V off, where 0.25 was allowed and predicting no change gives 0.44. That supports a large change's direction, and not its size. The other quantities are unchecked. No measured shift was compared for Nd.", "limits": "There is no silicon channel, gate metal or fixed charge, and the layer was put at the interface by hand. The potentials have no explicit long-range electrostatics. PET-MAD's energies favour large dipoles more than r²SCAN's do, so it probably exaggerates differences between layers. The slab's free faces can set its gap. The melt's height is fixed by an assumed volume for each oxide, which the added thickness mostly repeats.", "note": "This is one small glass. Its step scatters from glass to glass by 0.6 to 1.2 V, depending on the layer, so only the mean of many is a prediction. A state's shares are as our DFT code divides it among the atoms, and another division would give other shares.", "caution": "Some of these results are doubtful; see the notes after them.", "zero_of_the_shifts": "The blank only adds HfO₂ to HfO₂, which should shift nothing, yet its vacuum step lies 0.26 ± 0.05 V from that of the stack with no layer, for an unknown cause. So the zero of these shifts is unsure by about that much, and those from the blank were mostly more negative than the measured ones.", "threshold_shift_of_all_cells_V": {"mean": -0.508, "standard_error": 0.069, "cells": 127, "mean_from_the_stack_with_no_layer": -0.242}, "r2SCAN": {"vacuum_step_hafnia_less_silica_eV": -0.411, "slab_gap_eV": 4.244, "highest_filled_state_shares": {"O": 0.95, "Si": 0.03, "Hf": 0.0, "Nd": 0.02}, "lowest_empty_state_shares": {"O": 0.57, "Si": 0.06, "Hf": 0.16, "Nd": 0.21}, "threshold_shift_V": -1.003, "largest_force_left_eV_per_angstrom": 0.095, "dopants": {"Nd": {"effective_coordination_number": 5.46, "oxygen_bond_angstrom": 2.408, "share_of_its_oxygens_on_Si": 0.42, "share_of_its_oxygens_on_Hf": 0.67}}, "Si_O_Si_bridges": 42, "oxygens_on_one_Si": 12, "O_O_bonds": 0}, "structure_from_the_learned_potentials": {"cell_angstrom": [10.5, 10.5, 29.0], "elements": "O O O O O Si Si O Si Si Si O Si Si O O O Si O Si Si O O Si Si Si O O O O O Si O O O O O O O O Si O O O Si O O O O O O O O Si O O O Si Si O Si Si Si O Si O Si O O O O O Hf O O O Hf O Hf O O O O O O O Hf O O O Hf Hf O O O O Hf O O O O O O Hf Hf O Hf O Hf O O Hf O O Hf Hf O O Hf O Hf O Hf O Hf O Hf O O Hf O Hf O O Hf O O O O O O O Hf Hf O Nd O Nd O O O O O Nd Nd O O O Nd Nd O O Nd Nd", "tags": "10101100000011110010110100110001001100111010000101011100101101001011011021122222121211221221222121211111111222211122211221121112221212122121121111111111111111111111", "positions_angstrom": [[9.632, 7.66, 10.718], [6.463, 9.793, 5.076], [7.878, 2.597, 11.681], [7.145, 3.904, 5.457], [9.933, 4.278, 12.524], [9.389, 0.764, 8.84], [5.062, 9.721, 5.914], [4.737, 3.018, 6.0], [2.286, 0.317, 5.993], [1.471, 7.931, 7.262], [6.609, 5.971, 8.349], [3.157, 4.156, 7.73], [3.45, 5.51, 11.635], [8.604, 4.09, 11.646], [1.185, 8.112, 8.851], [5.055, 5.847, 11.635], [5.326, 6.929, 7.974], [5.747, 4.28, 6.191], [0.671, 8.729, 16.531], [3.699, 2.698, 7.19], [0.315, 8.633, 10.117], [5.248, 2.671, 10.93], [3.79, 0.089, 5.357], [3.103, 3.596, 16.392], [8.681, 3.822, 6.024], [6.807, 9.943, 8.343], [9.951, 10.019, 9.71], [4.562, 8.912, 11.889], [4.597, 8.189, 5.804], [6.177, 4.528, 7.742], [0.676, 4.201, 8.368], [4.095, 2.014, 9.96], [8.748, 3.639, 7.644], [8.982, 10.395, 5.137], [7.433, 5.093, 12.188], [6.866, 6.203, 9.905], [1.889, 9.407, 6.705], [8.011, 6.479, 7.628], [9.873, 2.137, 9.534], [7.745, 0.685, 8.867], [2.217, 4.161, 9.082], [4.516, 2.015, 8.408], [5.98, 2.335, 13.518], [9.978, 0.842, 7.353], [9.97, 1.032, 5.737], [5.452, 10.163, 7.453], [8.366, 7.775, 5.314], [2.643, 2.796, 9.939], [2.732, 6.909, 7.01], [1.155, 8.848, 11.445], [0.962, 0.732, 5.129], [2.815, 8.976, 14.036], [4.072, 0.452, 10.406], [3.771, 8.129, 13.089], [9.45, 2.54, 5.378], [2.49, 1.681, 6.867], [7.085, 7.676, 12.289], [7.912, 9.303, 5.655], [5.257, 9.975, 10.93], [6.195, 9.32, 9.742], [9.066, 6.73, 6.368], [6.628, 6.351, 11.496], [4.341, 6.862, 6.665], [4.889, 5.607, 5.76], [6.356, 2.059, 11.997], [9.337, 5.275, 5.687], [9.726, 3.638, 8.92], [6.372, 0.406, 11.749], [0.046, 7.358, 6.699], [2.638, 5.337, 10.178], [9.044, 4.472, 10.116], [7.828, 9.237, 7.288], [9.527, 9.402, 22.384], [9.27, 6.071, 20.335], [3.517, 3.897, 17.971], [0.14, 0.653, 22.105], [6.858, 7.652, 23.475], [5.707, 2.402, 23.914], [4.267, 2.4, 22.395], [2.899, 9.394, 23.857], [9.915, 8.37, 13.814], [0.455, 5.903, 23.92], [4.916, 7.462, 14.054], [5.707, 5.906, 23.914], [3.924, 2.436, 20.315], [9.139, 2.378, 20.206], [6.859, 4.153, 23.48], [2.898, 5.897, 23.868], [4.217, 9.376, 20.213], [0.14, 4.151, 22.108], [9.524, 2.403, 22.387], [2.882, 7.764, 19.671], [2.862, 0.651, 21.909], [5.387, 4.15, 22.099], [2.898, 2.393, 23.873], [3.638, 5.799, 20.004], [9.526, 5.903, 22.383], [9.892, 0.365, 18.385], [0.455, 2.4, 23.924], [0.782, 4.52, 19.151], [7.752, 5.203, 18.405], [3.393, 5.148, 15.838], [3.623, 7.838, 17.828], [8.234, 4.834, 16.339], [0.064, 8.896, 18.508], [5.66, 9.204, 16.403], [9.993, 9.999, 15.156], [5.388, 7.649, 22.089], [4.27, 5.899, 22.394], [2.865, 7.638, 21.909], [8.146, 2.406, 23.852], [7.937, 7.58, 19.737], [6.261, 3.97, 16.379], [1.77, 9.601, 19.45], [1.607, 7.648, 23.494], [1.605, 4.148, 23.5], [8.115, 4.152, 21.895], [3.204, 4.349, 12.686], [2.605, 3.945, 19.766], [8.115, 0.657, 21.895], [6.856, 0.653, 23.478], [9.423, 9.258, 20.28], [3.028, 0.678, 19.721], [8.146, 9.403, 23.845], [0.285, 1.907, 17.427], [9.981, 5.587, 15.662], [8.316, 0.498, 19.703], [2.862, 4.14, 21.916], [0.456, 9.4, 23.922], [4.272, 9.399, 22.386], [1.684, 1.994, 18.959], [1.607, 0.648, 23.496], [1.15, 0.746, 15.977], [0.143, 7.653, 22.1], [9.26, 4.268, 19.454], [5.707, 9.402, 23.908], [8.147, 5.906, 23.847], [9.202, 1.203, 16.008], [8.117, 7.65, 21.893], [6.95, 0.679, 18.201], [6.115, 7.481, 18.87], [5.385, 0.652, 22.093], [6.563, 8.176, 14.986], [5.618, 9.5, 18.51], [3.974, 2.581, 15.535], [10.362, 2.773, 14.27], [7.856, 9.688, 14.652], [1.2, 6.019, 16.901], [6.979, 9.47, 20.025], [9.406, 3.432, 17.54], [8.863, 7.967, 18.058], [7.031, 6.477, 15.801], [2.891, 6.916, 12.339], [8.695, 9.545, 12.185], [6.906, 1.671, 15.919], [10.073, 0.581, 13.489], [1.12, 7.192, 18.93], [8.31, 3.422, 14.906], [5.059, 4.399, 14.195], [5.282, 5.686, 17.778], [1.466, 3.423, 16.347], [4.08, 0.33, 18.061], [0.4, 6.878, 12.593], [2.979, 9.736, 16.199]]}, "structure_after_r2SCAN": {"cell_angstrom": [10.5, 10.5, 29.0], "elements": "O O O O O Si Si O Si Si Si O Si Si O O O Si O Si Si O O Si Si Si O O O O O Si O O O O O O O O Si O O O Si O O O O O O O O Si O O O Si Si O Si Si Si O Si O Si O O O O O Hf O O O Hf O Hf O O O O O O O Hf O O O Hf Hf O O O O Hf O O O O O O Hf Hf O Hf O Hf O O Hf O O Hf Hf O O Hf O Hf O Hf O Hf O Hf O O Hf O Hf O O Hf O O O O O O O Hf Hf O Nd O Nd O O O O O Nd Nd O O O Nd Nd O O Nd Nd", "tags": "10101100000011110010110100110001001100111010000101011100101101001011011021122222121211221221222121211111111222211122211221121112221212122121121111111111111111111111", "positions_angstrom": [[9.536, 7.588, 10.582], [6.463, 9.793, 5.076], [7.825, 2.494, 11.628], [7.145, 3.904, 5.457], [9.81, 4.258, 12.444], [9.372, 0.766, 8.84], [5.062, 9.721, 5.914], [4.737, 3.018, 6.0], [2.286, 0.317, 5.993], [1.471, 7.931, 7.262], [6.609, 5.971, 8.349], [3.157, 4.156, 7.73], [3.309, 5.452, 11.54], [8.475, 4.024, 11.587], [1.17, 8.128, 8.834], [4.898, 5.788, 11.46], [5.326, 6.929, 7.974], [5.747, 4.28, 6.191], [0.378, 8.329, 16.187], [3.699, 2.698, 7.19], [0.242, 8.595, 10.077], [5.215, 2.6, 10.897], [3.79, 0.089, 5.357], [2.741, 3.319, 15.964], [8.681, 3.822, 6.024], [6.807, 9.943, 8.343], [9.874, 9.989, 9.692], [4.423, 8.794, 11.708], [4.597, 8.189, 5.804], [6.177, 4.528, 7.742], [0.676, 4.201, 8.368], [4.047, 1.972, 9.94], [8.748, 3.639, 7.644], [8.982, 10.395, 5.137], [7.231, 4.947, 12.104], [6.854, 6.219, 9.898], [1.889, 9.407, 6.705], [8.011, 6.479, 7.628], [9.888, 2.132, 9.527], [7.723, 0.704, 8.852], [2.191, 4.127, 9.049], [4.516, 2.015, 8.408], [5.853, 2.147, 13.436], [9.978, 0.842, 7.353], [9.97, 1.032, 5.737], [5.452, 10.163, 7.453], [8.366, 7.775, 5.314], [2.605, 2.76, 9.9], [2.732, 6.909, 7.01], [1.046, 8.756, 11.418], [0.962, 0.732, 5.129], [2.61, 8.962, 13.801], [4.01, 0.397, 10.322], [3.535, 8.069, 12.892], [9.45, 2.54, 5.378], [2.49, 1.681, 6.867], [6.884, 7.528, 12.335], [7.912, 9.303, 5.655], [5.169, 9.893, 10.842], [6.19, 9.26, 9.701], [9.066, 6.73, 6.368], [6.462, 6.242, 11.457], [4.341, 6.862, 6.665], [4.889, 5.607, 5.76], [6.304, 1.934, 11.937], [9.337, 5.275, 5.687], [9.722, 3.632, 8.914], [6.306, 0.288, 11.67], [0.046, 7.358, 6.699], [2.522, 5.334, 10.086], [8.938, 4.437, 10.069], [7.828, 9.237, 7.288], [9.176, 9.026, 21.953], [8.987, 5.729, 19.921], [3.083, 3.586, 17.567], [-0.211, 0.276, 21.674], [6.508, 7.275, 23.044], [5.356, 2.026, 23.484], [3.917, 2.024, 21.964], [2.548, 9.017, 23.426], [9.663, 8.149, 13.592], [0.104, 5.526, 23.489], [4.616, 7.296, 13.825], [5.357, 5.529, 23.484], [3.611, 2.08, 19.885], [8.849, 1.997, 19.794], [6.508, 3.776, 23.049], [2.547, 5.52, 23.437], [3.882, 9.008, 19.785], [-0.21, 3.774, 21.677], [9.173, 2.026, 21.956], [2.563, 7.383, 19.258], [2.511, 0.274, 21.478], [5.037, 3.774, 21.668], [2.548, 2.016, 23.442], [3.327, 5.413, 19.589], [9.175, 5.526, 21.952], [9.559, -0.01, 17.944], [0.104, 2.023, 23.493], [0.394, 4.106, 18.676], [7.336, 5.019, 18.151], [3.071, 4.892, 15.503], [3.107, 7.236, 17.344], [7.934, 4.639, 16.041], [-0.282, 8.507, 18.133], [5.342, 8.875, 16.068], [9.741, 9.759, 14.92], [5.038, 7.272, 21.658], [3.919, 5.522, 21.963], [2.514, 7.262, 21.478], [7.795, 2.03, 23.421], [7.546, 7.135, 19.265], [5.952, 3.646, 16.161], [1.529, 9.251, 18.804], [1.256, 7.271, 23.063], [1.255, 3.771, 23.069], [7.764, 3.776, 21.464], [3.075, 4.252, 12.526], [2.226, 3.54, 19.376], [7.764, 0.28, 21.464], [6.505, 0.276, 23.047], [9.145, 8.902, 19.873], [2.727, 0.314, 19.311], [7.795, 9.026, 23.414], [-0.068, 1.634, 17.149], [9.672, 5.42, 15.513], [8.023, 0.12, 19.307], [2.512, 3.764, 21.485], [0.105, 9.024, 23.491], [3.921, 9.022, 21.955], [1.34, 1.647, 18.668], [1.257, 0.272, 23.065], [0.872, 0.408, 15.802], [-0.208, 7.276, 21.669], [8.852, 3.923, 19.111], [5.357, 9.026, 23.477], [7.796, 5.53, 23.416], [8.985, 1.062, 15.644], [7.766, 7.274, 21.462], [6.666, 0.389, 17.825], [5.682, 7.184, 18.441], [5.035, 0.276, 21.662], [6.334, 7.902, 14.652], [5.368, 9.234, 18.1], [3.667, 2.369, 15.114], [10.07, 2.51, 14.006], [7.63, 9.477, 14.448], [0.985, 5.668, 16.694], [6.706, 9.086, 19.607], [8.906, 3.109, 17.225], [8.457, 7.674, 17.625], [6.58, 6.102, 15.389], [2.666, 6.831, 12.187], [8.5, 9.35, 12.03], [6.71, 1.498, 15.66], [9.822, 0.344, 13.226], [0.742, 6.828, 18.684], [8.041, 3.284, 14.592], [4.878, 4.187, 14.052], [4.869, 5.33, 17.46], [1.095, 3.129, 15.91], [3.799, 0.016, 17.663], [0.247, 6.723, 12.416], [2.6, 9.286, 16.029]]}, "notes_on_the_results": {"known_limit": "Where our DFT code holds a lanthanide's 4f shell in the core, it uses pslibrary's PAW files with an added f projector. That projector was set by agreement with VASP, so a repeat in VASP isn't wholly independent. "}, "run_times": ["melt and quench of 2 cells with the learned potential PET-MAD, 64 runs (164 atoms): 2,869 to 5,592 s each on 4 vCPUs (AMD EPYC, Intel Xeon).", "r²SCAN relaxation in our DFT code, 127 runs (164 atoms): 146 to 1,504 s each on 16 vCPUs (AMD EPYC, Intel Xeon).", "HSE06 single point in our DFT code, 4 runs (164 atoms): 504 to 680 s each on 16 vCPUs (AMD EPYC, Intel Xeon)."]}